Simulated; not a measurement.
{"formula": "Cu2SnV3(PO4)6", "space_group": "P1", "property": "Bader charges", "method": {"name": "r²SCAN+U (U = 1 eV on V), with Bader's analysis of the density", "program": "our DFT code", "known_error": "In our tests on over 100 crystals, our DFT code's and VASP's mean charges of an element differed by 0.01 e in the median, and by about 0.3 e at most, in perchlorates, where our DFT code's match a calculation with all the electrons."}, "notes": ["Sites are numbered by element in the order of the structure's list, and are given only where an element's atoms differ by 0.05 e or more.", "A Bader charge is not an oxidation state: in a salt it's usually smaller, and in an alloy it also counts how the atoms share the space.", "Our own script averages the atoms' charges, and gives any maximum of the density on a bond between two like atoms of a non-metal or metalloid to those atoms.", "The values leave out spin–orbit coupling.", "The remaining notes are on the crystal's structure and ground state.", "r²SCAN binds monovalent Cu in oxides too weakly against divalent Cu and the metal, by about 0.1 eV for each Cu atom in our test against measurement. So it makes Cu₂O unstable against CuO and Cu, though the real one is stable.", "r²SCAN+U can choose the wrong magnetic order, or give one to a crystal that really has none.", "With a U, an order of the d orbitals can distort a crystal far more than it really does."], "caution": "The crystal's structure or ground state is in some doubt; see the notes after the results.", "structure": {"cell": {"a": 8.495, "b": 8.547, "c": 8.558, "alpha": 60.25, "beta": 60.85, "gamma": 60.32}, "sites": [["Cu", "1a", 0, 0, 0], ["Cu", "1a", 0.4649, 0.5187, 0.4024], ["Sn", "1a", 0.9018, 0.381, 0.2484], ["V", "1a", 0.0472, 0.6644, 0.5359], ["V", "1a", 0.4003, 0.8773, 0.744], ["V", "1a", 0.558, 0.1617, 0.024], ["P", "1a", 0.2265, 0.2691, 0.8479], ["P", "1a", 0.2351, 0.5584, 0.1439], ["P", "1a", 0.2364, 0.9752, 0.4257], ["P", "1a", 0.7159, 0.4855, 0.6423], ["P", "1a", 0.7204, 0.0622, 0.3549], ["P", "1a", 0.7252, 0.7754, 0.9245], ["O", "1a", 0.043, 0.3169, 0.0095], ["O", "1a", 0.0454, 0.5379, 0.195], ["O", "1a", 0.0472, 0.1345, 0.4059], ["O", "1a", 0.2167, 0.1016, 0.8306], ["O", "1a", 0.225, 0.7567, 0.983], ["O", "1a", 0.2299, 0.4352, 0.6599], ["O", "1a", 0.2397, 0.9474, 0.6167], ["O", "1a", 0.2423, 0.7836, 0.4436], ["O", "1a", 0.2437, 0.5718, 0.313], ["O", "1a", 0.4067, 0.2127, 0.8854], ["O", "1a", 0.4077, 0.0232, 0.2605], ["O", "1a", 0.4084, 0.3979, 0.0839], ["O", "1a", 0.534, 0.6425, 0.7027], ["O", "1a", 0.5421, 0.0213, 0.5073], ["O", "1a", 0.5492, 0.8338, 0.8728], ["O", "1a", 0.6967, 0.4751, 0.4742], ["O", "1a", 0.7007, 0.2594, 0.3395], ["O", "1a", 0.7093, 0.6065, 0.1138], ["O", "1a", 0.7243, 0.2942, 0.8052], ["O", "1a", 0.7256, 0.9362, 0.9556], ["O", "1a", 0.7378, 0.0823, 0.1551], ["O", "1a", 0.8962, 0.526, 0.579], ["O", "1a", 0.9062, 0.9087, 0.3853], ["O", "1a", 0.9086, 0.7182, 0.7685]], "relaxed_in": "r²SCAN+U (U = 1 eV on V)", "starting_structure": "a calculated one from the Materials Project"}, "values": {"mean_charges_e": {"Cu": 1.09, "Sn": 2.76, "V": 2.26, "P": 3.91, "O": -1.47}, "charges_of_unlike_sites_e": {"Cu1": 1.03, "Cu2": 1.16, "V1": 2.18, "V2": 2.34, "V3": 2.27, "O1": -1.52, "O2": -1.51, "O3": -1.5, "O4": -1.44, "O5": -1.44, "O6": -1.48, "O7": -1.38, "O8": -1.46, "O9": -1.46, "O10": -1.48, "O11": -1.48, "O12": -1.49, "O13": -1.44, "O14": -1.47, "O15": -1.42, "O16": -1.47, "O17": -1.48, "O18": -1.49, "O19": -1.44, "O20": -1.45, "O21": -1.43, "O22": -1.49, "O23": -1.5, "O24": -1.46}, "mean_basin_volumes_Å3": {"Cu": 12.9, "Sn": 9.5, "V": 7.1, "P": 2.8, "O": 15.2}}, "ground_state": {"method": "r²SCAN+U", "program": "our DFT code", "energy_above_hull_meV_per_atom": 29, "magnetic_order": "ferrimagnetic"}, "notes_on_the_results": {"notes": ["The remaining notes are on the crystal's structure and ground state.", "The crystal's relaxation moved far from the starting structure.", "The crystal's relaxation began in space group R3 with 36 atoms in the primitive cell, and didn't keep that symmetry.", "The ground state's band edges weren't searched for again with spin–orbit coupling, so its gap with that may be too wide.", "The crystal has moments on Cu, which has no U, and in our tests on such compounds so narrow a gap in r²SCAN+U was typically a seventh of HSE06's."]}, "run_times": {"this_property": ["Our DFT code, r²SCAN+U single point with Bader charges (36 atoms, 6×6×6 k-mesh, spin-polarised): 13 min on 16 vCPUs (AMD EPYC)."]}}